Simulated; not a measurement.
{"formula": "Cu2InAlSe4", "space_group": "I-42m", "property": "point defect", "of": {"defect": "In on Cu's site"}, "method": {"name": "r²SCAN supercell at one k-point, searched from several starting structures in PBEsol, corrected for its size, and set against HSE06's band edges", "program": "VASP 6.6.1, with our DFT code for the band edges and the permittivity, and pydefect 0.10.1 for the correction"}, "notes": ["Only the nearest neighbours are listed, so longer bonds may be left out.", "The remaining notes are on the crystal's structure and ground state.", "r²SCAN puts Cu's and Ag's filled d levels too high, so such a compound's gap is typically 0.6 to 1.1 eV too narrow, and can close."], "caution": "Some of these results are doubtful; see the notes after them.", "structure": {"cell": {"a": 5.694, "c": 11.354}, "sites": [["Cu", "4d", 0, 0.5, 0.25], ["In", "2a", 0, 0, 0], ["Al", "2b", 0, 0, 0.5], ["Se", "8i", 0.2341, 0.2341, 0.3673]], "relaxed_in": "r²SCAN", "starting_structure": "a calculated one from the Alexandria database"}, "values": {"host_band_gap_eV": 1.18, "stable_charges": [2, 1], "further_charges_may_be_stable": true, "transition_levels": [{"charges": "+2/+1", "above_valence_band_eV": null, "below_conduction_band_eV": null}], "formation_energy_with_fermi_level_at_valence_band_top_eV": {"+2": -0.39, "+1": null}, "formation_energy_with_fermi_level_in_mid_gap_eV": 0.79, "growth_for_these_energies": {"favours_the_defect": "most", "chemical_potentials_from_elements_at_0_K_eV": {"In": -0.49, "Cu": 0.0}, "in_equilibrium_with": ["the phases into which the crystal would decompose, in its place", "solid CuInSe₂ from the Materials Project", "solid InSe from the Materials Project"]}, "opposite_growth": {"chemical_potentials_from_elements_at_0_K_eV": {"In": -1.37, "Cu": -0.04}, "in_equilibrium_with": ["the phases into which the crystal would decompose, in its place", "solid CuInSe₂ from the Materials Project", "solid Cu₂InSe₃ from OQMD"], "adds_to_formation_energy_eV": 0.83}, "unpaired_electrons": {"+2": 0, "+1": 1}}, "ground_state": {"method": "r²SCAN", "program": "our DFT code", "energy_above_hull_meV_per_atom": 5, "magnetic_order": "none"}, "notes_on_the_results": {"notes": ["Charges from +2 to 0 were calculated, in a supercell of 48 atoms whose images lie 10.6 Å apart. There, at one mean-value k-point, away from Γ, VASP relaxed eleven defect structures with PBEsol, and then, with r²SCAN, the best at each charge that the defect held. A relaxation stops, often at its first step in the second functional, once it is predicted to gain under 4 meV more in the first or 8 meV in the second, and that gain is counted. One that runs out of steps may have up to 50 meV left. The size correction (after Kumagai and Oba) uses a static permittivity of 9.9 to 10.8 by axis, from our DFT code's perturbation theory with r²SCAN. That functional gives this crystal a direct gap of only 0.43 eV, so the permittivity is a rough one, from a coarse k-mesh that avoids the points of high symmetry.", "Aligned by the mean electrostatic potential, HSE06's valence-band top lies 0.65 eV below r²SCAN's, and its conduction-band bottom 0.10 eV above r²SCAN's, whose gap is 0.44 eV with the supercell's settings. Unless it is said below, a deep level stays put while those edges move, so its depth changes by that edge's shift.", "It isn't known whether the defect can turn negative.", "At a charge of +2, it has 4 Se at 2.61 Å, where Cu had 4 Se at 2.42 Å. At a charge of +1 the defect has the localised electron. 31% of its orbital is on one In, with 44% in all on four Se nearby. The In's 4 bonds to Se, of 2.61 Å, lengthen by 0.13 Å.", "At a charge of 0 it or the atoms near it can rearrange, but the best such structure that was found misses being stable by 0.10 eV where it comes nearest: it has 3 Se at 2.66 to 2.77 Å, 1 In at 2.87 Å and 1 Cu at 3.13 Å, where Cu had 4 Se at 2.42 Å (of which 1 Se is now 3.36 Å away), and lies 1.2 Å off the site.", "These energies put the crystal 5 meV per atom above its competing phases of other formulas, which is within the functional's error, so it is taken as level with them, which narrows the chemical potentials' range or fixes them.", "These further numbers aren't settled. By r²SCAN's own states, at +2, +1 and 0, without the trapped one, the metastable (+1/0) lies 0.25 eV below the conduction-band bottom, and (+2/0) lies 0.02 eV below the conduction-band bottom. A carrier in a wide orbital is counted from its band edge there, and moves with it from r²SCAN to HSE06. The energy of so spread an electron depends on the cell. At its one k-point, the perfect crystal's lowest empty level lies 0.76 eV above the conduction-band bottom. The distortion that traps the electron costs 0.39 eV, so that its light would peak at 0.66 eV.", "At a charge of +1 the electron is loosely trapped. In our tests such ones came out up to 1.1 eV deeper than in HSE06, so that charge's energy and levels aren't settled. Whether a charge more negative than +1 is stable isn't known, since that turns on an energy that this method can't give.", "These numbers aren't settled, and are only for information. With the Fermi level at the valence-band top, the formation energy came out at 0.66 eV at a charge of +1 and 1.82 eV or less at 0. A bound isn't a run's energy, but that of the next charge with a weakly bound carrier added. A localised carrier's energy is from an orbital of the distorted cell without it, and moves with its band edge from r²SCAN to HSE06. Counted from the valence-band top, the runs put the level (+2/+1) at 1.05 eV.", "With the Fermi level less than 0.20 eV above the valence-band top its energy is below zero, so it would form until it had pushed the Fermi level back.", "Another form of this crystal is 1 meV per atom lower, so this one may be unstable to a distortion that this supercell can't hold."], "on_the_method": {"known_error": "This sort of defect wasn't checked systematically, but donors' levels deeper than 0.1 eV were 0.4 eV from measured ones on average, and anion vacancies' 0.6 eV; formation energies were 0.5 eV off for Schottky and Frenkel pairs, nearly all in halides, and a like calculation of neutral oxygen vacancies was 0.8 eV off."}}, "run_times": {"this_property": ["Our DFT code, r²SCAN single point (8 atoms, 75 k-points): 9 s on 4 vCPUs (Intel Xeon).", "Our DFT code, HSE06 single point with band energies (8 atoms, 75 k-points, bands at 1 k-point): 45 s on 16 vCPUs (Intel Xeon).", "Our DFT code, r²SCAN single point with band energies (8 atoms, 5×5×5 k-mesh, bands at 4 k-points): 9 s on 4 vCPUs (Intel Xeon).", "Our DFT code, r²SCAN DFPT permittivity and Born charges with their ground state (8 atoms, 75 k-points): 17 min on 4 vCPUs (Intel Xeon).", "Our DFT code, r²SCAN DFPT Γ-point phonons with their ground state (8 atoms, 75 k-points): 16 min on 16 vCPUs (Intel Xeon).", "pydefect, finite-size charge corrections, 15 runs: 2 to 4 s each on 4 vCPUs (Intel Xeon), summing to 35 s.", "Its runs, timed or not, include those on the perfect crystal, and any on an element, but not those behind its hull of competing phases."]}}